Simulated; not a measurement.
{"formula": "Rb2SbO(OH)5", "space_group": "P-1", "property": "electric field gradients and quadrupole couplings", "method": {"name": "r²SCAN", "program": "dft", "known_error": "In our tests on 74 crystals, 83 quadrupole couplings of various elements lay typically 10% from the measured ones, and within 25% four times in five, though small ones can be far off."}, "notes": ["The gradients are for atoms at rest. Vzz is the tensor's principal value of largest size. A coupling is the size of eQVzz/h, for the isotope's tabulated quadrupole moment Q (Stone, IAEA, INDC(NDS)-0833, 2021). A site's number counts its element's sites in the structure's order.", "Spin–orbit coupling is left out, which can move the gradients at and beside Sb. In our tests it moved some heavy elements' by next to nothing, and Bi's in Bi₂Se₃ by over half.", "Our tests had no ²H. Where water or a CH₃, NH₃ or NH₄ group turns, a measured coupling is an average, and can be far smaller.", "The remaining notes are on the crystal's structure and ground state.", "The gap in r²SCAN is typically 20 to 30% too narrow, by our tests."], "caution": "Some of these results are doubtful; see the notes after them.", "structure": {"cell": {"a": 5.353, "b": 6.808, "c": 9.348, "alpha": 84.45, "beta": 78.54, "gamma": 86.55}, "sites": [["Rb", "2i", 0.1665, 0.2301, 0.4164], ["Rb", "2i", 0.27, 0.693, 0.9251], ["Sb", "2i", 0.4687, 0.2311, 0.7256], ["O", "2i", 0.2215, 0.4502, 0.6739], ["O", "2i", 0.2292, 0.0198, 0.7046], ["O", "2i", 0.2535, 0.2485, 0.9256], ["O", "2i", 0.3143, 0.564, 0.2237], ["O", "2i", 0.3167, 0.9802, 0.1765], ["O", "2i", 0.3512, 0.7826, 0.4707], ["H", "2i", 0.1329, 0.5899, 0.2615], ["H", "2i", 0.1355, 0.9582, 0.2127], ["H", "2i", 0.3002, 0.9471, 0.618], ["H", "2i", 0.2987, 0.1416, 0.9941], ["H", "2i", 0.3009, 0.5484, 0.596]], "relaxed_in": "r²SCAN", "starting_structure": "a guess, made by putting other elements into another crystal's structure, and relaxing or resizing it with learned potentials"}, "values": {"sites": {"Rb1": {"Vzz_1e21_V_per_m2": -2.11, "asymmetry": 0.69, "isotope": "87Rb", "quadrupole_coupling_size_MHz": 6.83, "highest_NQR_line_MHz": 3.68}, "Rb2": {"Vzz_1e21_V_per_m2": 2.9, "asymmetry": 0.56, "isotope": "87Rb", "quadrupole_coupling_size_MHz": 9.35, "highest_NQR_line_MHz": 4.92}, "Sb": {"Vzz_1e21_V_per_m2": -14.0, "asymmetry": 0.22, "Vzz_axis": "towards a neighbouring O", "isotope": "121Sb", "quadrupole_coupling_size_MHz": 184, "highest_NQR_line_MHz": 54.6}, "O1": {"Vzz_1e21_V_per_m2": 11.1, "asymmetry": 0.95, "isotope": "17O", "quadrupole_coupling_size_MHz": 6.86, "highest_NQR_line_MHz": 1.83}, "O2": {"Vzz_1e21_V_per_m2": 10.7, "asymmetry": 0.98, "isotope": "17O", "quadrupole_coupling_size_MHz": 6.62, "highest_NQR_line_MHz": 1.76}, "O3": {"Vzz_1e21_V_per_m2": 11.7, "asymmetry": 0.97, "isotope": "17O", "quadrupole_coupling_size_MHz": 7.25, "highest_NQR_line_MHz": 1.93}, "O4": {"Vzz_1e21_V_per_m2": 11.6, "asymmetry": 0.96, "isotope": "17O", "quadrupole_coupling_size_MHz": 7.17, "highest_NQR_line_MHz": 1.91}, "O5": {"Vzz_1e21_V_per_m2": -11.4, "asymmetry": 0.96, "isotope": "17O", "quadrupole_coupling_size_MHz": 7.05, "highest_NQR_line_MHz": 1.88}, "O6": {"Vzz_1e21_V_per_m2": 11.1, "asymmetry": 0.21, "isotope": "17O", "quadrupole_coupling_size_MHz": 6.88, "highest_NQR_line_MHz": 2.05}, "H1": {"Vzz_1e21_V_per_m2": 3.68, "asymmetry": 0.06, "isotope": "2H", "quadrupole_coupling_size_MHz": 0.254, "highest_NQR_line_MHz": 0.194}, "H2": {"Vzz_1e21_V_per_m2": 3.66, "asymmetry": 0.07, "isotope": "2H", "quadrupole_coupling_size_MHz": 0.253, "highest_NQR_line_MHz": 0.194}, "H3": {"Vzz_1e21_V_per_m2": 3.18, "asymmetry": 0.06, "isotope": "2H", "quadrupole_coupling_size_MHz": 0.22, "highest_NQR_line_MHz": 0.168}, "H4": {"Vzz_1e21_V_per_m2": 3.8, "asymmetry": 0.06, "isotope": "2H", "quadrupole_coupling_size_MHz": 0.262, "highest_NQR_line_MHz": 0.201}, "H5": {"Vzz_1e21_V_per_m2": 3.26, "asymmetry": 0.08, "isotope": "2H", "quadrupole_coupling_size_MHz": 0.225, "highest_NQR_line_MHz": 0.173}}}, "ground_state": {"method": "r²SCAN", "program": "dft", "energy_above_hull_meV_per_atom": 0, "magnetic_order": "none"}, "notes_on_the_results": {"notes": ["By Löwdin's projections, Sb's p orbital along the axis of Vzz holds 0.59 electrons, and the two across it 0.59 each on average. These counts move charge from anions to cations, so they compare only between sites with like neighbours, and to about 0.03 electron. In our tests an imbalance of under 0.2 electron followed the gradient poorly.", "Where the asymmetry is near 1, Vzz's sign and axis say little."]}, "run_times": {"this_property": ["r²SCAN single point with electric field gradients (28 atoms, 126 k-points): 16 s on 16 vCPUs (Intel Xeon).", "r²SCAN single point (28 atoms, 126 k-points): 26 s on 16 vCPUs (Intel Xeon).", "Together these used 11 vCPU-minutes."]}}